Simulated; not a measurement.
{"formula": "Ba3Ga2N4", "space_group": "C2/c", "property": "band gap under pressure", "method": {"name": "r²SCAN, from cells of slightly less and more volume with the shape and atoms relaxed, at 0 K", "program": "dft", "known_error": "In our tests of r²SCAN on nine mostly stiff crystals without moments, the gap's dE/d ln V was on average 1.0 eV from the measured one and its dE/dP 7 meV per GPa, though a soft crystal's error per GPa can be many times that."}, "notes": ["The remaining notes are on the crystal's structure and ground state.", "The gap in r²SCAN is typically 20 to 30% too narrow, by our tests."], "caution": "Some of these results are doubtful; see the notes after them.", "values": {"gap_slope_with_pressure_meV_per_GPa": 10.2, "gap_slope_with_log_volume_eV": -0.78, "least_direct_gap_slope_with_log_volume_eV": -1.53, "hydrostatic_bulk_modulus_GPa": 76.1}, "structure": {"cell": {"a": 12.019, "b": 9.069, "c": 5.94, "beta": 92.98}, "sites": [["Ba", "4e", 0, 0.1056, 0.25], ["Ba", "8f", 0.1267, 0.3654, 0.5727], ["Ga", "8f", 0.2081, 0.1181, 0.9289], ["N", "8f", 0.134, 0.3064, 0.0257], ["N", "8f", 0.1751, 0.0653, 0.6054]], "relaxed_in": "r²SCAN", "starting_structure": "a calculated one from the Alexandria database"}, "ground_state": {"method": "r²SCAN", "program": "dft", "energy_above_hull_meV_per_atom": 65, "band_gap_eV": 1.83, "magnetic_order": "none"}, "notes_on_the_results": {"notes": ["With 2% less and more volume (steps of 0.02 in ln V), and the shape and atoms relaxed, the pressure changes by +1.61 and −1.43 GPa, which is a bulk modulus of 76.1 GPa. Each 1% of volume changes a by 0.44%, b by 0.25% and c by 0.31%, and the angles too.", "The r²SCAN gap changes by +15 meV when squeezed and by −16 meV when stretched, so dE/d ln V is −0.78 eV and dE/dP is 10.2 meV per GPa.", "The least direct gap changes by +32 meV when squeezed and by −29 meV when stretched, so its dE/d ln V is −1.53 eV and its dE/dP is 20.1 meV per GPa.", "A slope of under 1 eV in the volume is within the method's error, so even its sign is unsure.", "The remaining notes are on the crystal's structure and ground state.", "The crystal lies 65 meV per atom above another structure of this formula, a measured one (COD 1005032) in space group Pnna."]}, "run_times": {"this_property": ["r²SCAN relaxation in a fixed cell, 9 runs (18 atoms, 120 k-points): from 8 s (1 step) to 21 s (5 steps) on 16 vCPUs (AMD EPYC), summing to 2.2 min.", "r²SCAN single point with band energies, 3 runs (18 atoms, 30 k-points): from 7 s (bands at 52 k-points) to 9 s (bands at 53 k-points) on 16 vCPUs (AMD EPYC), summing to 24 s.", "Together these used 41 vCPU-minutes."]}}